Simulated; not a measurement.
{"step": "Sc(CH3NC(CH3)NCH2)Cp2* → ScCp2* + CH3NC(CH3)NCH2*", "abbreviations": {"Cp": "cyclopentadienyl, C5H5"}, "face": "ScSi(010)", "about": "Part of a network of reactions for the thermal atomic layer deposition of ScSi on itself. The slab was cut from the crystal at rev-vdW-DF2's lattice (a = 3.975, b = 9.870, c = 3.658 Å), and is 7.6 Å thick, with its lowest 50% of atoms held and Sc and Si outermost. In rev-vdW-DF2 it had the lowest surface energy of 26 endings of 9 low-index faces that aren't polar, each in its smallest cell, at chemical potentials midway between those of the film's equilibria with its two neighbouring solids. In rev-vdW-DF2's tests of this slab with Cl, CO and an adatom, a finer k-mesh than the energies' moved an energy of adsorption by up to 0.01 eV (0.6%), a wider cell (where the site was the same) by 0.007 eV (0.3%), and more held layers by 0.02 eV (1.1%), where the percentages are of those energies' mean size. Its low work function can bring the program's warning of density in the vacuum, but 7.5 Å more vacuum moved the energies of HN(CH₃)₂, CH₃ and Br by at most 0.001 eV (0.1% of their binding).", "method": "Plane-wave PAW DFT in our DFT code. rev-vdW-DF2 made the structures and vibrations, from starts that learned potentials proposed, and r²SCAN+rVV10, optB88-vdW and RPBE are single points on those structures. optB88-vdW is close kin to rev-vdW-DF2, so their agreement shows little, and RPBE has no dispersion, so it binds large fragments too weakly. A star marks what is adsorbed. Each fragment is alone in its cell on a clean face, where a film that grows is crowded and rough. Energies are electronic, with no zero-point energy unless they say so. The slab is Sc44Si44, with its lowest 44 atoms held, in a cell of 1.60 nm² by 27.5 Å, with a dipole correction. Its k-mesh is 2×2 shifted for structures and 2×2 shifted for energies, which are extrapolated from a Gaussian smearing of 0.2 eV. Each energy had a search for lower electronic states. rev-vdW-DF2's also tested for a magnet, and the other methods have spin only where it found one. Wavenumbers are with the slab held still, so by the reduced mass the stretch of a bond to one of its atoms is too low, by up to about half where that atom is much the lighter. Reactants and products are each at their lowest found, and apart, from runs that aren't among those timed here. Atoms count as bonded within 1.22 times the sum of their covalent radii plus 0.1 Å, and hollows of different stacking aren't told apart.", "search": "The learned potential PET-MAD began 32 scans, and refined the lowest, which it also tried at 24 other places. Another learned potential climbed from 32 copies of the lowest tops. DFT tried 2 of the lowest paths, and a lower one may exist. Moves between sites and conformers are taken to be faster than the step. One calculator jumped between all these structures, which is the likely cause of any warning on its trajectory's energy.", "known_errors": ["Against 15 barriers of small molecules on Ru, Rh, Ir and NiAl, derived from measurements (three are those of functionals that match molecular beams, one of them RPBE), the mean absolute error was 0.41 eV (46% of the mean size) in rev-vdW-DF2, 0.50 (55%) in r²SCAN+rVV10, 0.35 (39%) in optB88-vdW and 0.16 (18%) in RPBE. On average rev-vdW-DF2 put the 7 from the gas 0.56 eV (77%) too low, the 5 splittings on the surface 0.29 eV (31%) too low and the 3 recombinations 0.28 eV (22%) too high. In rev-vdW-DF2, 29 differences between them of over 0.2 eV (0.87 on average) were 58% off, and 86% had the right sign. So rev-vdW-DF2 missed our pass mark (0.2 eV and 25%, with differences under 50% off and 85% right in sign). RPBE met it. Trends between faces are barely tested. No measured case had a halogen, a precursor or a large ligand, or was on Mo or a silicide.", "In all 26 whole reactions that were checked against tabulated enthalpies (of metal halides, carbonyls and RuO₄), all four methods put the way from the gaseous precursor to the film too far uphill, by a mean 1.6 to 1.9 eV a molecule (47% to 57% of the mean size). Their spread doesn't show this error, and how it's shared among the steps is unknown.", "A random 162 steps were searched again on PET-MAD alone, about three times as hard and from another seed. In rev-vdW-DF2 its top was over 0.1 eV lower (about 14% of a typical barrier) in 24, and that much higher in 11. Only 10 of the lower ones were converged saddles that lead to the products, and those were at most 0.5 eV lower.", "As a test of the program alone, VASP made r²SCAN+rVV10 single points on the same structures for 1099 steps of smaller fragments without spin. Its barriers differed from our DFT code's by a mean 0.004 eV (0.6% of their mean size), and by at most 0.03."], "outcome": "On the lowest proposed path DFT couldn't converge this step's saddle, so the barrier is only an estimate, which may be too high or too low. The top is no stationary point: DFT relaxed it with its reacting coordinates held where PET-MAD's path was highest, and with springs on any other bond within the adsorbate that was about to part. ", "reaction_energy_eV": {"rev-vdW-DF2": 0.17, "r²SCAN+rVV10": 0.18, "optB88-vdW": 0.24, "RPBE": -0.08, "range": "0.32 eV, 191% of their mean size (0.07 eV without RPBE)", "signs": "differ, but only by RPBE's"}, "in_rev-vdW-DF2": {"apart": {"Sc(CH3NC(CH3)NCH2)Cp2*": "Sc to 4 Sc and 1 Si; C to 1 Sc (×7); N to 1 Sc (×2); H to 1 Sc", "ScCp2*": "Sc to 4 Sc and 1 Si; C to 1 Sc (×4); H to 1 Sc (×4)", "CH3NC(CH3)NCH2*": "C to 2 Sc; N to 1 Sc (×2)"}, "at_the_top": {"bonds_to_the_slab_Å": {"Sc1–Sc(s)": [3.3, 3.33], "C2–Sc(s)": [2.43, 2.5], "N5–Sc(s)": [2.16], "N11–Sc(s)": [2.21], "C16–Sc(s)": [2.54], "H17–Sc(s)": [2.17], "C26–Sc(s)": [2.52], "H27–Sc(s)": [2.15]}, "own_bonds_Å": {"C2–N5": 1.45, "N5–C6": 1.33, "C6–C7": 1.51, "C6–N11": 1.35, "N11–C12": 1.47, "Sc1–C16": 2.48, "Sc1–C18": 2.52, "C16–C18": 1.43, "Sc1–C20": 2.49, "C18–C20": 1.41, "Sc1–C22": 2.49, "C20–C22": 1.43, "Sc1–C24": 2.48, "C16–C24": 1.44, "C22–C24": 1.41, "Sc1–C26": 2.47, "Sc1–C28": 2.53, "C26–C28": 1.43, "Sc1–C30": 2.52, "C28–C30": 1.4, "Sc1–C32": 2.48, "C30–C32": 1.43, "Sc1–C34": 2.48, "C26–C34": 1.43, "C32–C34": 1.41}, "bader_charge_e": -1.35, "bader_charges_e": {"Sc1": 1.49, "C2": -0.1, "N5": -1.22, "C6": 1.01, "C7": 0.01, "N11": -1.19, "C12": 0.31, "C16": -0.33, "C18": -0.14, "C20": -0.15, "C22": -0.12, "C24": -0.16, "C26": -0.34, "C28": -0.15, "C30": -0.12, "C32": -0.14, "C34": -0.16}, "work_function_eV": {"clean": 2.94, "with_it": 2.73}, "d_band_centre_of_the_bonded_atoms_when_clean_eV": 1.38, "largest_move_of_a_slab_atom_Å": 0.35, "wavenumbers_cm-1": "28i 45 51 55 60 73 87 102 106 132 137 142 157 184 194 223 227 232 234 252 283 309 310 326 329 358 415 505 527 532 583 587 589 594 626 704 720 745 760 792 804 810 818 820 826 828 866 879 914 917 940 967 968 977 995 1030 1031 1036 1042 1044 1070 1071 1073 1088 1115 1122 1123 1134 1211 1215 1328 1329 1332 1354 1365 1368 1384 1396 1401 1405 1413 1417 1423 1428 1439 1455 1480 2726 2770 2777 2867 2908 2910 2919 2938 2991 3043 3098 3118 3121 3123 3142 3145 3151 3203", "structure_Å": "Sc1 0.00 0.00 2.63; C2 5.46 1.58 2.03; H3 6.01 2.48 2.39; H4 5.84 0.70 2.57; N5 4.02 1.73 2.08; C6 3.46 2.73 2.76; C7 4.16 3.28 3.98; H8 4.93 2.59 4.33; H9 3.44 3.47 4.79; H10 4.65 4.25 3.76; N11 2.31 3.30 2.32; C12 1.75 4.36 3.15; H13 0.88 4.80 2.63; H14 2.46 5.20 3.32; H15 1.40 4.01 4.14; C16 1.43 -2.03 2.53; H17 1.75 -2.81 1.81; C18 2.28 -1.00 3.03; H19 3.17 -0.60 2.55; C20 1.78 -0.57 4.28; H21 2.20 0.22 4.89; C22 0.65 -1.38 4.60; H23 0.07 -1.32 5.52; C24 0.42 -2.28 3.53; H25 -0.35 -3.04 3.48; C26 -1.84 1.63 2.46; H27 -2.39 2.24 1.70; C28 -2.43 0.51 3.12; H29 -3.23 -0.12 2.73; C30 -1.80 0.35 4.36; H31 -2.02 -0.43 5.09; C32 -0.83 1.39 4.51; H33 -0.19 1.54 5.37; C34 -0.88 2.20 3.36; H35 -0.30 3.09 3.17; Sc(s) -1.33 1.48 0.00; Sc(s) 1.06 -1.78 0.03; Sc(s) 6.83 2.43 0.12; Sc(s) 4.12 0.61 0.24; Sc(s) 1.72 3.55 0.22"}}, "notes": ["Whatever has over nine atoms other than H is in a wider cell than the rest. Each energy is taken against its own cell's clean slab."], "doubts": ["Some of these results are doubtful; see the notes after them."], "notes_on_the_results": {"doubts": ["Sc(CH3NC(CH3)NCH2)Cp2* has a ring that lies on the slab, and holds its Sc by only one carbon, so it's well on the way to splitting."]}, "run_times": ["a search for a fragment's poses with the learned potential PET-MAD (123 atoms): 1,701 s on 16 vCPUs (Intel Xeon).", "a search for a step's saddles with the learned potential PET-MAD (123 atoms): 2,742 s on 16 vCPUs (AMD EPYC).", "rev-vdW-DF2 search for a saddle and its ends in our DFT code, with the learned potential PET-MAD choosing the steps (123 atoms): 3,823 s on 16 vCPUs (AMD EPYC).", "rev-vdW-DF2 relaxation of a slab in our DFT code (88 atoms): 95 s on 16 vCPUs (Intel Xeon).", "rev-vdW-DF2 single point on a slab in our DFT code, with a search for lower electronic states, 3 runs (88 to 123 atoms): 34 to 434 s each on 16 vCPUs (AMD EPYC, Intel Xeon).", "r²SCAN+rVV10 single point on a slab in our DFT code, with a search for lower electronic states, 2 runs (88 to 123 atoms): 173 to 221 s each on 16 vCPUs (Intel Xeon).", "optB88-vdW single point on a slab in our DFT code, with a search for lower electronic states, 2 runs (88 to 123 atoms): 49 to 71 s each on 16 vCPUs (AMD EPYC).", "RPBE single point on a slab in our DFT code, with a search for lower electronic states, 2 runs (88 to 123 atoms): 48 to 66 s each on 16 vCPUs (Intel Xeon).", "searches for saddles and their ends with a learned potential, and not DFT (123 atoms): 51 s on one shared H100.", "rev-vdW-DF2 force constants of an adsorbate by finite differences in our DFT code, 6 runs (123 atoms): 879 to 3,198 s each on 16 vCPUs (AMD EPYC, Intel Xeon)."]}